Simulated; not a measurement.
{"formula": "CaMg(CO3)2", "space_group": "R-3", "property": "effective masses", "method": {"name": "r²SCAN without spin–orbit coupling or phonons, as the bare bands' conductivity masses, averaged over each edge's carriers at 300 K", "program": "The DFT code and BoltzTraP2 26.3.1"}, "notes": ["A carrier's mass is the harmonic mean over directions.", "The distance to the next band is the least at one k-point, among the states within 0.1 eV of the edge.", "Values are capped at 50 mₑ. A heavier mass is only rough, and the interpolation's noise can make it far too light.", "Coordinates of k are in the reciprocal axes of the conventional cell.", "The remaining notes are on the crystal's structure and ground state.", "The gap in r²SCAN is typically 20 to 30% too narrow, by our tests."], "caution": "Some of these results are doubtful; see the notes after them.", "values": {"electron_mass_mₑ": 2.0, "electron_masses_by_direction_mₑ": {"in the ab plane": 1.7, "along c": 3.2}, "electron_density_of_states_mass_mₑ": 2.6, "effective_density_of_conduction_states_at_300_K_per_cm3": 1.1e+20, "conduction_bottom_at": "near k = (0, 0, 1.18)", "distance_to_the_next_conduction_band_eV": 0.09, "hole_mass_mₑ": 5.5, "hole_masses_by_direction_mₑ": {"in the ab plane": 3.7, "along c": "over 50"}, "hole_density_of_states_mass_mₑ": 26, "effective_density_of_valence_states_at_300_K_per_cm3": 3.4e+21, "valence_top_at": "near k = (0.58, −0.47, 0.11)", "distance_to_the_next_valence_band_eV": 0.01}, "structure": {"cell": {"a": 4.81, "c": 15.938}, "sites": [["Ca", "3a", 0, 0, 0], ["Mg", "3b", 0, 0, 0.5], ["C", "6c", 0, 0, 0.2427], ["O", "18f", 0.0344, 0.2827, 0.2437]], "relaxed_in": "r²SCAN", "starting_structure": "a measured one from the Crystallography Open Database"}, "ground_state": {"method": "r²SCAN", "program": "dft", "energy_above_hull_meV_per_atom": 0, "magnetic_order": "none"}, "notes_on_the_results": {"notes": ["Holes, whose edge lies at a point near k = (0.58, −0.47, 0.11): 3.66 mₑ in the ab plane and 320 along c, with a harmonic mean of 5.46. Their density-of-states mass, with all bands and valleys, is 26.3 mₑ. At the edge's own wavevector, the next band lies 0.16 eV lower. Among the states within 0.1 eV of the edge, that vertical distance falls to about 0.01 eV."], "on_the_method": {"known_error": "We have no test on bands as narrow as its holes', whose masses depend strongly on the functional, and whose real carriers often hop as small polarons, while in our tests the electrons' masses of 12 semiconductors were 8% off HSE06's."}}, "run_times": {"this_property": ["r²SCAN single point with band energies, 3 runs (10 atoms, 98 k-points): from 4 s (bands at 92 k-points) to 6 s (bands at 114 k-points) on 4 vCPUs, summing to 14 s.", "r²SCAN single point with band energies, 3 runs (10 atoms, 98 k-points): from 3 s (bands at 320 k-points) to 8 s (bands at 295 k-points) on 16 vCPUs, summing to 14 s.", "BoltzTraP2, band interpolation and Boltzmann transport (10 atoms, 4 bands, 461 irreducible k-points): 8 s on 4 vCPUs (Intel Xeon).", "Together these used 5.2 vCPU-minutes."]}}